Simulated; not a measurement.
{"formula": "ZnAl2Te2Se2", "space_group": "P1", "property": "band gap under pressure", "method": {"name": "r²SCAN+rVV10, from cells of slightly less and more volume with the shape and atoms relaxed, at 0 K", "program": "dft", "known_error": "In our tests of r²SCAN on nine mostly stiff crystals without moments, the gap's dE/d ln V was on average 1.0 eV from the measured one and its dE/dP 7 meV per GPa, though a soft crystal's error per GPa can be many times that."}, "notes": ["The slopes leave out spin–orbit coupling, which can change them.", "The remaining notes are on the crystal's structure and ground state.", "The gap in r²SCAN+rVV10 is typically 20 to 30% too narrow, by our tests.", "With spin–orbit coupling a gap in r²SCAN+rVV10 is usually too narrow, so it needn't be nearer the real one than the gap without."], "values": {"gap_slope_with_pressure_meV_per_GPa": 87.9, "gap_slope_with_log_volume_eV": -3.61, "least_direct_gap_slope_with_log_volume_eV": -3.64, "hydrostatic_bulk_modulus_GPa": 41.1}, "structure": {"cell": {"a": 5.733, "b": 5.808, "c": 6.93, "alpha": 113.56, "beta": 114.03, "gamma": 90.07}, "sites": [["Zn", "1a", 0, 0, 0], ["Al", "1a", 0.502, 0.4652, 0.0053], ["Al", "1a", 0.726, 0.2356, 0.5032], ["Te", "1a", 0.1307, 0.6093, 0.7305], ["Te", "1a", 0.8967, 0.8536, 0.275], ["Se", "1a", 0.3724, 0.3689, 0.259], ["Se", "1a", 0.6094, 0.1067, 0.7481]], "relaxed_in": "r²SCAN+rVV10", "starting_structure": "a calculated one from the Open Quantum Materials Database"}, "ground_state": {"method": "r²SCAN+rVV10", "program": "dft", "energy_above_hull_meV_per_atom": 17, "band_gap_eV": 2.36, "band_gap_with_spin_orbit_eV": 2.24, "magnetic_order": "none"}, "notes_on_the_results": {"notes": ["With 2% less and more volume (steps of 0.02 in ln V), and the shape and atoms relaxed, the pressure changes by +0.86 and −0.78 GPa, which is a bulk modulus of 41.1 GPa. Each 1% of volume changes a by 0.35%, b by 0.37% and c by 0.26%, and the angles too.", "The r²SCAN+rVV10 gap changes by +70 meV when squeezed and by −74 meV when stretched, so dE/d ln V is −3.61 eV and dE/dP is 87.9 meV per GPa.", "The least direct gap changes by +71 meV when squeezed and by −75 meV when stretched, so its dE/d ln V is −3.64 eV and its dE/dP is 88.6 meV per GPa."]}, "run_times": {"this_property": ["r²SCAN+rVV10 relaxation in a fixed cell, 9 runs (7 atoms, 240 k-points): from 17 s (1 step) to 41 s (5 steps) on 16 vCPUs (AMD EPYC), summing to 5.0 min.", "r²SCAN+rVV10 single point with band energies, 3 runs (7 atoms, 4×4×4 k-mesh, bands at 97 k-points): 8 to 11 s each on 16 vCPUs (AMD EPYC), summing to 30 s.", "Together these used 87 vCPU-minutes."]}}